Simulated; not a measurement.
{"formula": "C4H6NiS6", "space_group": "P2_1/c", "property": "orbital make-up of the electronic states", "method": {"name": "r²SCAN+rVV10, with Löwdin's projections of the states", "program": "our DFT code", "known_error": "In our tests on 61 crystals, our DFT code and VASP agreed within 0.05 eV on a centre and 1 point on a share nine times in ten, but another choice of orbitals often changes a share by 10 to 60% of itself, and typically moves a centre by 0.1 eV, or by 0.3 for an early metal's d and 0.7 for a metal's p."}, "notes": ["Our DFT code projects the states on free atoms' orbitals, made orthogonal by Löwdin's method, and our own script averages over energy, so counts and shares are approximate.", "A shell's centre is the mean energy of the middle 80% of its filled states, over all its element's atoms, and its marks are the means around their 10% and 90% points. Its count includes its share of the bonds, so a formally empty shell has one too.", "Energies are from the valence-band top, and states are counted down to −12 eV, or −17 for C 2p and S 3p. A shell may have gaps between its marks, so its centre is a mean and needn't be a level. Weight in a distant band can pull a mark far out, and the centre too.", "The shares of the highest filled and the lowest empty state are means over any states that are degenerate with them. Those within 0.3 eV can differ, since a flatter band nearby can outweigh that state.", "The rest of the states lies in shells that aren't named, such as most elements' outer s, or in no orbital, as between the atoms. Most metals' empty p shells aren't projected on, so their neighbours' counts and shares take in part of that weight."], "caution": "The crystal's structure or ground state is in some doubt; see the notes after the results.", "values": {"filled_shells": {"Ni 3d": {"electrons_per_atom": 8.7, "centre_eV": -2.07, "lower_mark_eV": -4.4, "upper_mark_eV": -0.7}, "C 2p": {"electrons_per_atom": 3.2, "centre_eV": null, "lower_mark_eV": null, "upper_mark_eV": -3.7}, "H 1s": {"electrons_per_atom": 0.6, "centre_eV": -6.23, "lower_mark_eV": -8.4, "upper_mark_eV": -4.3}, "S 3p": {"electrons_per_atom": 4.1, "centre_eV": -4.2, "lower_mark_eV": -8.7, "upper_mark_eV": -1.7}}, "shares_within_0.3_eV_of_the_valence_band_top_percent": {"S 3p": 60, "Ni 3d": 37, "C 2p": 1, "the rest": 2}, "shares_within_0.3_eV_of_the_conduction_band_bottom_percent": {"S 3p": 46, "Ni 3d": 37, "C 2p": 5, "H 1s": 1, "the rest": 11}, "shares_of_the_highest_filled_state_percent": {"S 3p": 65, "Ni 3d": 32, "C 2p": 1, "the rest": 1}, "shares_of_the_lowest_empty_state_percent": {"S 3p": 47, "Ni 3d": 38, "C 2p": 3, "H 1s": 1, "the rest": 11}}, "structure": {"cell": {"a": 5.228, "b": 6.013, "c": 16.418, "beta": 108.28}, "sites": [["Ni", "2a", 0, 0, 0], ["C", "4e", 0.301, 0.207, 0.8792], ["C", "4e", 0.476, 0.1405, 0.3481], ["H", "4e", 0.3152, 0.6564, 0.1103], ["H", "4e", 0.4139, -0.0318, 0.3518], ["H", "4e", 0.4669, 0.1785, 0.2823], ["S", "4e", 0.0432, 0.1794, 0.117], ["S", "4e", 0.1632, 0.5087, 0.3162], ["S", "4e", 0.2533, 0.2472, 0.4741]], "relaxed_in": "r²SCAN+rVV10", "starting_structure": "a measured one from the Crystallography Open Database"}, "ground_state": {"method": "r²SCAN+rVV10", "program": "our DFT code", "energy_above_hull_meV_per_atom": 114, "magnetic_order": "none"}, "notes_on_the_results": {"notes": ["Part of C 2p lies far down, among the s bands, which pull its lower mark down to −13.3 eV, and can pull its centre too, which comes out at −6.95 eV, so neither is given as a value.", "The remaining notes are on the crystal's structure and ground state.", "Its volume ends 6% smaller than in the measured structure from which it began. The calculation leaves out thermal and zero-point expansion.", "In our tests on crystals of molecules, so narrow a gap in r²SCAN+rVV10 was typically 40 to 50% narrower than HSE06's."]}, "run_times": {"this_property": ["Our DFT code, r²SCAN+rVV10 single point with density of states (34 atoms, 90 k-points, 396-point k-mesh for the density of states): 49 s on 16 vCPUs (AMD EPYC)."]}}